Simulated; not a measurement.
{"formula": "TaNb4Au", "space_group": "P2/m", "property": "Mössbauer parameters", "of": {"nucleus": "197Au"}, "method": {"name": "r²SCAN", "program": "dft", "known_error": "Those of linear gold(I) were 11 to 38% too small, and those of square-planar gold(III) up to 1.9 mm/s off, most of all where the measured one is near zero."}, "notes": ["Spin–orbit coupling is left out, which can move the gradients at and beside Ta and Au. In our tests it moved some heavy elements' by next to nothing, and Bi's in Bi₂Se₃ by over half.", "The line was fitted to shifts from −1.47 to +2.45 mm/s, so one outside that range may be further off."], "structure": {"cell": {"a": 2.755, "b": 4.785, "c": 8.096, "beta": 90.14}, "sites": [["Ta", "1a", 0, 0, 0], ["Nb", "2m", 0.3625, 0, 0.3304], ["Nb", "2n", 0.3363, 0.5, 0.8356], ["Au", "1f", 0, 0.5, 0.5]], "relaxed_in": "r²SCAN", "starting_structure": "a calculated one from the Alexandria database"}, "values": {"sites": {"Au": {"isomer_shift_mm_per_s": null, "quadrupole_splitting_mm_per_s": 0.35, "Vzz_1e21_V_per_m2": 3.11, "asymmetry": 0.59, "Vzz_axis": "at 38° to its shortest bond (to Au)"}}}, "ground_state": {"method": "r²SCAN", "program": "dft", "energy_above_hull_meV_per_atom": 75, "magnetic_order": "none"}, "notes_on_the_results": {"notes": ["The parameters are for atoms at rest. Velocities are for the γ ray of 77.3 keV. The splitting has the sign of eQVzz, for the ground level's tabulated quadrupole moment Q of +547 mb (Stone, IAEA, INDC(NDS)-0833, 2021).", "At Au the isomer shift comes out as +3.21 mm/s.", "By Löwdin's projections in the DFT code, Au's d orbitals hold 9.50 electrons, and dxy + dx²−y² − (dxz + dyz)/2 − dz² is −0.02, with z along the axis of Vzz. These counts move charge from anions to cations, so they compare only between sites with like neighbours, and to about 0.03 electron. A positive imbalance makes Vzz more positive, but uneven p orbitals, which aren't counted, often outweigh it.", "The isomer shift is against a source in Pt, from the density at the nucleus by a straight line that is fitted to the measured shifts of 12 sites. It misses those by nearly a fifth of their range, so the shift isn't given as a value."]}, "run_times": {"this_property": ["r²SCAN single point with electric field gradients (6 atoms, 3,528 k-points): 2.8 min on 4 vCPUs (Intel Xeon).", "r²SCAN single point with electric field gradients on a coarser k-mesh as a check (6 atoms, 1,680 k-points): 78 s on 4 vCPUs (Intel Xeon).", "r²SCAN single point (6 atoms, 756 k-points): 27 s on 4 vCPUs (AMD EPYC).", "Together these used 18 vCPU-minutes."]}}